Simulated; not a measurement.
{"formula": "SnSb3As", "space_group": "Cc", "property": "refractive index and optical absorption", "method": {"name": "r²SCAN+rVV10 by independent particles, moved to HSE06's gap, without excitons, local fields, phonons or spin–orbit coupling", "program": "dft", "known_error": "In our tests on 54 crystals with direct gaps over 1.2 eV, it missed the refractive index measured below the gap by 3% on average, while Abbe numbers were about a quarter too high, and absorption near the edge was often only half the measured."}, "notes": ["If p, d or f levels of Sb form a band edge, spin–orbit coupling mixes them, which can shrink the spread between polarisations.", "Coordinates of k are in the reciprocal axes of the conventional cell."], "caution": "The crystal's structure or ground state is in some doubt; see the notes after the results.", "values": {"refractive_index_at_long_wavelengths": 4.6, "electronic_permittivity": 21.2, "refractive_index_at_589_nm": 5.38, "refractive_index_at_589_nm_by_polarisation": {"at 29° from c": 4.82, "at 40° from a": 5.5, "along b": 5.78}, "birefringence_at_long_wavelengths": 0.573, "birefringence_at_589_nm": 0.965, "abbe_number": null, "onset_of_direct_absorption_at_1_per_μm_eV": 0.88, "onset_above_band_gap_eV": 0.33, "onset_of_direct_absorption_at_10_per_μm_eV": 1.28, "direct_absorption_at_589_nm_per_μm": 51, "efficiency_of_an_ideal_solar_cell_0.5_μm_thick_by_direct_absorption_percent": 13.0}, "structure": {"cell": {"a": 11.936, "b": 6.609, "c": 7.99, "beta": 100.74}, "sites": [["Sn", "4a", 0, 0.0798, 0], ["Sb", "4a", 0.0316, 0.3911, 0.2544], ["Sb", "4a", 0.2206, 0.3428, 0.7385], ["Sb", "4a", 0.3624, 0.3245, 0.1723], ["As", "4a", 0.1785, 0.1403, 0.4455]], "relaxed_in": "r²SCAN+rVV10", "starting_structure": "a calculated one from the Alexandria database"}, "ground_state": {"method": "r²SCAN+rVV10", "program": "dft", "energy_above_hull_meV_per_atom": 86, "magnetic_order": "none"}, "notes_on_the_results": {"notes": ["Every transition is moved up by 0.21 eV, which makes the least direct gap 0.85 eV, as in HSE06. The band gap in HSE06 is 0.55 eV, and without phonons nothing is absorbed between the two.", "The transition across r²SCAN+rVV10's least direct gap, at the zone-boundary point k = (1, 0, 0), is allowed: its Kane energy 2|p|²/m is 3.54 eV, as a mean over polarisations.", "Some polarisation reaches 1 per μm at 0.85 eV, and at 1.20 eV all of them do, a spread of 0.35 eV. The first polarisation lies at 35° from a and the last along b, 90° apart.", "Up to 8 eV, the mean ε₂, smoothed by 0.1 eV, has a peak of 29 at 2.6 eV.", "Light of 589 nm lies above the direct gap, so the index there is the real part of a complex one, which we haven't tested and which can change fast with the wavelength. The mean index doesn't rise from 656 nm to 486, where it is 5.40 and 4.76, so it has no Abbe number.", "Sunlight (AM1.5G) offers 64.9 mA/cm² above the band gap of 0.55 eV, of which a film 500 nm thick on a mirror, with no reflection at its front, absorbs 50.5 by direct transitions. With only the radiative loss of a perfect absorber with that gap, a film's efficiency would be 13.0%.", "Spin–orbit coupling, which is left out, narrows the band gap by 0.05 eV, but hardly changes the least direct one.", "The onsets share the error of HSE06's gap. In our tests on 27 semiconductors to which it gave under 1 eV, HSE06 missed the measured gap by 0.2 eV on average.", "The remaining notes are on the crystal's structure and ground state.", "In r²SCAN+rVV10, a gap as narrow as this crystal's is often half the real one, or less."]}, "run_times": {"this_property": ["HSE06 single point with band energies (10 atoms, 48 k-points, bands at 6 k-points): 37 s on 16 vCPUs (AMD EPYC).", "r²SCAN+rVV10 single point with independent-particle optics (10 atoms, 120 k-points, 60-point k-mesh for the optics, 129 bands, k·p interpolation between the k-points): 90 s on 4 vCPUs (AMD EPYC).", "r²SCAN+rVV10 single point with independent-particle optics (10 atoms, 120 k-points, 1 k-point for the optics, 17 empty bands): 26 s on 16 vCPUs (AMD EPYC).", "Together these used 23 vCPU-minutes."]}}